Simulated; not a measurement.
{"formula": "ReSeS", "space_group": "P-1", "property": "refractive index and optical absorption", "method": {"name": "r²SCAN+rVV10 by independent particles, moved to HSE06's gap, without excitons, local fields, phonons or spin–orbit coupling", "program": "dft", "known_error": "In our tests on 54 crystals with direct gaps over 1.2 eV, it missed the refractive index measured below the gap by 3% on average, while Abbe numbers were about a quarter too high, and absorption near the edge was often only half the measured."}, "notes": ["Local fields would lower the index and the absorption most for light polarised perpendicular to its layers. In our tests on four layered semiconductors, that index less the one within the layers was 0.2 to 0.6 too high, so a large birefringence may be half the real one, and a small one many times too small or of the wrong sign. If p, d or f levels of Re form a band edge, spin–orbit coupling mixes them, which can brighten a weak or forbidden transition, though not one that parity forbids, and can shrink the spread between polarisations.", "The onsets share the error of HSE06's gap. In our tests on 150 semiconductors to which it gave 1 to 4 eV, HSE06 missed the measured gap by 0.3 eV on average, and was up to about 1 eV too narrow in ionic ones.", "Coordinates of k are in the reciprocal axes of the conventional cell.", "The remaining notes are on the crystal's structure and ground state.", "The gap in r²SCAN+rVV10 is typically 20 to 30% too narrow, by our tests.", "With spin–orbit coupling a gap in r²SCAN+rVV10 is usually too narrow, so it needn't be nearer the real one than the gap without."], "caution": "Some of these results are doubtful; see the notes after them.", "values": {"refractive_index_at_long_wavelengths": 3.44, "electronic_permittivity": 11.9, "refractive_index_at_589_nm": 4.14, "refractive_index_at_589_nm_by_polarisation": {"perpendicular to the ab plane": 3.15, "at 23° from b": 4.39, "at 6° from a": 4.72}, "birefringence_at_long_wavelengths": 0.853, "birefringence_at_589_nm": 1.569, "abbe_number": null, "onset_of_direct_absorption_at_1_per_μm_eV": 1.66, "onset_above_band_gap_eV": 0.05, "onset_of_direct_absorption_at_10_per_μm_eV": 2.25, "direct_absorption_at_589_nm_per_μm": 5.7, "efficiency_of_an_ideal_solar_cell_0.5_μm_thick_by_direct_absorption_percent": 28.3}, "structure": {"cell": {"a": 6.484, "b": 6.645, "c": 6.549, "alpha": 90.24, "beta": 104.97, "gamma": 118.58}, "sites": [["Re", "2i", 0.0105, 0.2066, 0.0027], ["Re", "2i", 0.4358, 0.182, 0.0085], ["Se", "2i", 0.2526, 0.6278, 0.207], ["Se", "2i", 0.2745, 0.3972, 0.7686], ["S", "2i", 0.2332, 0.8553, 0.755], ["S", "2i", 0.2396, 0.1032, 0.2775]], "relaxed_in": "r²SCAN+rVV10", "starting_structure": "a calculated one from the Open Quantum Materials Database"}, "ground_state": {"method": "r²SCAN+rVV10", "program": "dft", "energy_above_hull_meV_per_atom": 0, "magnetic_order": "none"}, "notes_on_the_results": {"notes": ["Every transition is moved up by 0.46 eV, which makes the least direct gap 1.64 eV, as in HSE06. The band gap in HSE06 is 1.61 eV, and without phonons nothing is absorbed between the two.", "The transition across r²SCAN+rVV10's least direct gap, at a point near k = (0.01, −0.11, 0.24), is weak: its Kane energy 2|p|²/m is 0.38 eV, as a mean over polarisations. The first transition at that point whose mean Kane energy is 1 eV or more lies 0.73 eV higher.", "Some polarisation reaches 1 per μm at 1.64 eV, and at 2.03 eV all of them do, a spread of 0.39 eV. The first polarisation lies at 47° from b and the last at 34° from c, 78° apart.", "Up to 9 eV, the mean ε₂, smoothed by 0.1 eV, has peaks of 13 at 3.0 eV and 13 at 4.7 eV.", "Light of 589 nm lies above the direct gap, so the index there is the real part of a complex one, which we haven't tested and which can change fast with the wavelength. The mean index rises by 0.4139 from 656 to 486 nm, for an Abbe number of 7.6, which doesn't count, since the crystal absorbs at or near those wavelengths.", "Sunlight (AM1.5G) offers 25.1 mA/cm² above the band gap of 1.61 eV, of which a film 500 nm thick on a mirror, with no reflection at its front, absorbs 23.4. With only the radiative loss of a perfect absorber with that gap, a film's efficiency would be 28.3%.", "Spin–orbit coupling, which is left out, narrows the least direct gap by 0.16 eV, and may move the onsets by as much. The absorption at 589 nm could then be much stronger."]}, "run_times": {"this_property": ["HSE06 single point with band energies (12 atoms, 80 k-points, bands at 8 k-points): 64 s on 16 vCPUs (Intel Xeon).", "r²SCAN+rVV10 single point with independent-particle optics (12 atoms, 80 k-points, 141 bands, k·p interpolation between the k-points): 18 s on 16 vCPUs (AMD EPYC).", "r²SCAN+rVV10 single point with independent-particle optics (12 atoms, 80 k-points, 1 k-point for the optics, 38 empty bands): 27 s on 16 vCPUs (Intel Xeon).", "Together these used 29 vCPU-minutes."]}}